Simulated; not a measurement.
{"formula": "MnCr3O8", "space_group": "Cmc2_1", "property": "a calculation that gave no result", "of": {"calculation": "magnetocrystalline anisotropy", "settings": {"functional": "r2SCAN", "self-consistent": false}}, "method": {"name": "magnetocrystalline anisotropy, for the crystal as relaxed in r²SCAN+U (U = 1.7 eV on Mn and 1 eV on Cr)", "program": "dft"}, "notes": ["The remaining notes are on the crystal's structure and ground state.", "In our tests on oxides, the gap in r²SCAN with a U missed measured ones by 0.5 eV on average, and was about as often too wide as too narrow.", "r²SCAN+U can choose the wrong magnetic order, or give one to a crystal that really has none."], "structure": {"cell": {"a": 5.772, "b": 9.921, "c": 8.716}, "sites": [["Mn", "4a", 0, 0.1599, 0], ["Cr", "4a", 0, 0.3285, 0.2609], ["Cr", "8b", 0.2486, 0.4166, 0.7821], ["O", "4a", 0, 0.0246, 0.1482], ["O", "4a", 0, 0.1753, 0.386], ["O", "4a", 0, 0.3227, 0.8715], ["O", "4a", 0, 0.4968, 0.1739], ["O", "8b", 0.2143, 0.2362, 0.1372], ["O", "8b", 0.2421, 0.0785, 0.8789]], "relaxed_in": "r²SCAN+U (U = 1.7 eV on Mn and 1 eV on Cr)", "starting_structure": "a calculated one from the Materials Project"}, "ground_state": {"method": "r²SCAN+U", "program": "dft", "energy_above_hull_meV_per_atom": 121, "magnetic_order": "ferromagnetic"}, "notes_on_the_results": {"notes": ["The anisotropy is not settled, since the spins' response to spin–orbit coupling comes out unstable. An unstable response may be the method's fault, or the calculated collinear order may be no minimum."]}, "run_times": {"this_calculation": ["r²SCAN single point with force-theorem magnetic anisotropy, stopped by an error, 3 runs (24 atoms, 75 k-points, spin-polarised): 91 s to 2.6 min each on 16 vCPUs (Intel Xeon), summing to 6.0 min."]}}